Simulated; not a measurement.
{"material": "amorphous B₀.₅Zr₀.₅O₁.₀₇N₀.₄₆ on 4H-SiC", "family": "amorphous insulators on GaN and silicon carbide", "design": {"channel": "4H-SiC", "host": "Zr", "guest": "B", "share": 0.5, "nitrogen": 0.3}, "what": "one periodic stack of amorphous B₀.₅Zr₀.₅O₁.₀₇N₀.₄₆ and 4H-SiC(0001), with two interfaces", "formula": "Zr22B22C120H24N24O53Si120", "method": "Quenched from the melt with the learned potential PET-MAD, and partly relaxed in r²SCAN with the channel's inner planes held. The barriers use this stack's line-up, HSE06 edges for the channel, and dielectric-dependent PBE0 edges for the vibrating glass. The channel is two mirrored halves, whose backs are capped with hydrogen and face each other across a gap.", "check_against_measurements": {"summary": "Barriers for holes were compared with 18 photoemission values from three groups, mostly of simple oxides on GaN. A change of insulator within one group's values was 0.63 eV off, against 1.03 eV for predicting no change, but among the metal oxides alone it was hardly better than predicting no change. Barriers for electrons failed the same check (1.6 eV off, no better than no change), and oxynitrides, the interface's own dipole and the other properties are unchecked.", "properties": {"barrier for holes": {"bar": "missed, with an error in a change of 0.63 eV, where 0.5 was allowed and predicting no change gives 1.03", "least_change_taken_as_resolved": "0.65 eV"}}, "failed": {"barrier for electrons": "an error in a change of 1.63 eV, against a bar of 0.50 and 1.60 for predicting no change"}}, "known_limit": "Against 12 measured cases on GaN and SiC, ten of this method's conduction edges were within about 0.8 eV, as often high as low. MgO's was about 3 eV too low, and that of an oxide of Al and Ti 1.5 eV too high. So a change in the barrier for electrons between insulators was no better than predicting none.", "caveats": ["By our own rule, a cell is partly crystallised if its cations' strongest Bragg peak is over half a perfect crystal's. Glassy ones have 0.15 to 0.4 of it, and some lie between.", "The hybrid's gaps of these glasses can miss those of real films by about 2 eV either way. Silica's is 9.9 eV against a measured 8.9 (Afanas'ev and Stesmans, 2000), and MgO's barriers on GaN are 2.3 eV for holes and 0.1 for electrons, against a measured 1.2 and 2.8 (Supardan and colleagues, 2019)."], "quench_ps": 13.8, "partly_crystallised": false, "strongest_bragg_peak_of_the_cations": 0.154, "barriers_ev": {"electrons": 0.174, "holes": 1.657}, "r2scan_gap_at_one_k_point_ev": 2.364, "largest_force_left_ev_angstrom": 0.122, "structure_from_learned_potential": {"lattice_angstrom": [[9.228, 5.328, 0.0], [-9.228, 5.328, 0.0], [0.0, 0.0, 44.491]], "sites_fractional": [["Si", 0.0018, 0.5052, 0.6155], ["Si", 0.1695, 0.839, 0.6177], ["Si", 0.9977, 0.9985, 0.6175], ["Si", 0.1637, 0.3376, 0.6169], ["Si", 0.3353, 0.6707, 0.6163], ["Si", 0.3414, 0.1858, 0.6183], ["Si", 0.4998, 0.5031, 0.6144], ["Si", 0.668, 0.8387, 0.6159], ["Si", 0.5064, 0.0032, 0.6162], ["Si", 0.6719, 0.3395, 0.6171], ["Si", 0.8361, 0.6751, 0.6157], ["Si", 0.8359, 0.1706, 0.6148], ["C", 0.1697, 0.6733, 0.6023], ["C", 0.3381, 0.0098, 0.6051], ["C", 0.1666, 0.1702, 0.6041], ["C", 0.3317, 0.5022, 0.602], ["C", 0.5009, 0.8362, 0.6017], ["C", 0.5057, 0.3397, 0.6015], ["C", 0.6673, 0.6712, 0.6023], ["C", 0.8351, 0.0025, 0.6015], ["C", 0.6686, 0.171, 0.6023], ["C", 0.8352, 0.5065, 0.6025], ["C", 0.0041, 0.8381, 0.6018], ["C", 0.0008, 0.3381, 0.6012], ["Si", 0.1672, 0.6681, 0.5597], ["Si", 0.334, 0.0021, 0.5605], ["Si", 0.1665, 0.1671, 0.5603], ["Si", 0.3323, 0.5, 0.5595], ["Si", 0.5, 0.8338, 0.5593], ["Si", 0.5008, 0.3338, 0.5593], ["Si", 0.6669, 0.6675, 0.5595], ["Si", 0.8338, 0.0002, 0.5594], ["Si", 0.6667, 0.1673, 0.5596], ["Si", 0.8335, 0.5011, 0.5597], ["Si", 0.0011, 0.8342, 0.5595], ["Si", 0.0004, 0.3341, 0.5592], ["C", 0.1667, 0.5, 0.5453], ["C", 0.3333, 0.8333, 0.5453], ["C", 0.1667, 1.0, 0.5453], ["C", 0.3333, 0.3333, 0.5453], ["C", 0.5, 0.6667, 0.5453], ["C", 0.5, 0.1667, 0.5453], ["C", 0.6667, 0.5, 0.5453], ["C", 0.8333, 0.8333, 0.5453], ["C", 0.6667, 1.0, 0.5453], ["C", 0.8333, 0.3333, 0.5453], ["C", 0.0, 0.6667, 0.5453], ["C", 0.0, 0.1667, 0.5453], ["Si", 0.1667, 0.5, 0.5028], ["Si", 0.3333, 0.8333, 0.5028], ["Si", 0.1667, 1.0, 0.5028], ["Si", 0.3333, 0.3333, 0.5028], ["Si", 0.5, 0.6667, 0.5028], ["Si", 0.5, 0.1667, 0.5028], ["Si", 0.6667, 0.5, 0.5028], ["Si", 0.8333, 0.8333, 0.5028], ["Si", 0.6667, 1.0, 0.5028], ["Si", 0.8333, 0.3333, 0.5028], ["Si", 0.0, 0.6667, 0.5028], ["Si", 0.0, 0.1667, 0.5028], ["C", 0.1667, 0.6667, 0.4886], ["C", 0.3333, 0.0, 0.4886], ["C", 0.1667, 0.1667, 0.4886], ["C", 0.3333, 0.5, 0.4886], ["C", 0.5, 0.8333, 0.4886], ["C", 0.5, 0.3333, 0.4886], ["C", 0.6667, 0.6667, 0.4886], ["C", 0.8333, 0.0, 0.4886], ["C", 0.6667, 0.1667, 0.4886], ["C", 0.8333, 0.5, 0.4886], ["C", 0.0, 0.8333, 0.4886], ["C", 0.0, 0.3333, 0.4886], ["Si", 0.1667, 0.6667, 0.4462], ["Si", 0.3333, 0.0, 0.4462], ["Si", 0.1667, 0.1667, 0.4462], ["Si", 0.3333, 0.5, 0.4462], ["Si", 0.5, 0.8333, 0.4462], ["Si", 0.5, 0.3333, 0.4462], ["Si", 0.6667, 0.6667, 0.4462], ["Si", 0.8333, 0.0, 0.4462], ["Si", 0.6667, 0.1667, 0.4462], ["Si", 0.8333, 0.5, 0.4462], ["Si", 0.0, 0.8333, 0.4462], ["Si", 0.0, 0.3333, 0.4462], ["C", 1.0, 0.5, 0.4321], ["C", 0.1667, 0.8333, 0.4321], ["C", 0.0, 0.0, 0.4321], ["C", 0.1667, 0.3333, 0.4321], ["C", 0.3333, 0.6667, 0.4321], ["C", 0.3333, 0.1667, 0.4321], ["C", 0.5, 0.5, 0.4321], ["C", 0.6667, 0.8333, 0.4321], ["C", 0.5, 1.0, 0.4321], ["C", 0.6667, 0.3333, 0.4321], ["C", 0.8333, 0.6667, 0.4321], ["C", 0.8333, 0.1667, 0.4321], ["Si", 1.0, 0.5, 0.3896], ["Si", 0.1667, 0.8333, 0.3896], ["Si", 0.0, 0.0, 0.3896], ["Si", 0.1667, 0.3333, 0.3896], ["Si", 0.3333, 0.6667, 0.3896], ["Si", 0.3333, 0.1667, 0.3896], ["Si", 0.5, 0.5, 0.3896], ["Si", 0.6667, 0.8333, 0.3896], ["Si", 0.5, 1.0, 0.3896], ["Si", 0.6667, 0.3333, 0.3896], ["Si", 0.8333, 0.6667, 0.3896], ["Si", 0.8333, 0.1667, 0.3896], ["C", 0.1667, 0.6667, 0.3754], ["C", 0.3333, 0.0, 0.3754], ["C", 0.1667, 0.1667, 0.3754], ["C", 0.3333, 0.5, 0.3754], ["C", 0.5, 0.8333, 0.3754], ["C", 0.5, 0.3333, 0.3754], ["C", 0.6667, 0.6667, 0.3754], ["C", 0.8333, 0.0, 0.3754], ["C", 0.6667, 0.1667, 0.3754], ["C", 0.8333, 0.5, 0.3754], ["C", 0.0, 0.8333, 0.3754], ["C", 0.0, 0.3333, 0.3754], ["H", 0.1667, 0.6667, 0.3514], ["H", 0.3333, 0.0, 0.3514], ["H", 0.1667, 0.1667, 0.3514], ["H", 0.3333, 0.5, 0.3514], ["H", 0.5, 0.8333, 0.3514], ["H", 0.5, 0.3333, 0.3514], ["H", 0.6667, 0.6667, 0.3514], ["H", 0.8333, 0.0, 0.3514], ["H", 0.6667, 0.1667, 0.3514], ["H", 0.8333, 0.5, 0.3514], ["H", 0.0, 0.8333, 0.3514], ["H", 0.0, 0.3333, 0.3514], ["Si", 0.9992, 0.4983, 0.0027], ["Si", 0.1588, 0.8253, 0.0007], ["Si", 0.9959, 0.998, 0.9976], ["Si", 0.1644, 0.3306, 0.0003], ["Si", 0.335, 0.6688, 0.0013], ["Si", 0.3273, 0.1604, 0.9993], ["Si", 0.4937, 0.4954, 0.9995], ["Si", 0.6545, 0.8312, 0.9982], ["Si", 0.501, 0.0073, 0.9985], ["Si", 0.6738, 0.3366, 0.9982], ["Si", 0.8273, 0.6648, 0.0013], ["Si", 0.8342, 0.1718, 0.9998], ["C", 0.166, 0.6642, 0.0146], ["C", 0.3291, 0.9957, 0.0132], ["C", 0.1623, 0.1622, 0.0139], ["C", 0.3304, 0.4993, 0.0145], ["C", 0.4981, 0.8383, 0.0144], ["C", 0.4998, 0.3294, 0.0123], ["C", 0.6601, 0.667, 0.0131], ["C", 0.8284, 0.9985, 0.011], ["C", 0.6677, 0.169, 0.014], ["C", 0.8332, 0.5015, 0.0152], ["C", 0.9956, 0.8334, 0.014], ["C", 0.9995, 0.3321, 0.0151], ["Si", 0.1667, 0.6663, 0.057], ["Si", 0.3329, 0.9995, 0.0561], ["Si", 0.1658, 0.1654, 0.0563], ["Si", 0.3328, 0.4997, 0.0566], ["Si", 0.5003, 0.8348, 0.0566], ["Si", 0.5002, 0.3323, 0.0557], ["Si", 0.665, 0.6669, 0.0562], ["Si", 0.8324, 0.9996, 0.0556], ["Si", 0.6668, 0.1672, 0.0563], ["Si", 0.8328, 0.4998, 0.057], ["Si", 0.9995, 0.8341, 0.0565], ["Si", 0.9998, 0.3328, 0.0571], ["C", 0.1667, 0.5, 0.0706], ["C", 0.3333, 0.8333, 0.0706], ["C", 0.1667, 1.0, 0.0706], ["C", 0.3333, 0.3333, 0.0706], ["C", 0.5, 0.6667, 0.0706], ["C", 0.5, 0.1667, 0.0706], ["C", 0.6667, 0.5, 0.0706], ["C", 0.8333, 0.8333, 0.0706], ["C", 0.6667, 1.0, 0.0706], ["C", 0.8333, 0.3333, 0.0706], ["C", 0.0, 0.6667, 0.0706], ["C", 0.0, 0.1667, 0.0706], ["Si", 0.1667, 0.5, 0.1132], ["Si", 0.3333, 0.8333, 0.1132], ["Si", 0.1667, 1.0, 0.1132], ["Si", 0.3333, 0.3333, 0.1132], ["Si", 0.5, 0.6667, 0.1132], ["Si", 0.5, 0.1667, 0.1132], ["Si", 0.6667, 0.5, 0.1132], ["Si", 0.8333, 0.8333, 0.1132], ["Si", 0.6667, 1.0, 0.1132], ["Si", 0.8333, 0.3333, 0.1132], ["Si", 0.0, 0.6667, 0.1132], ["Si", 0.0, 0.1667, 0.1132], ["C", 0.1667, 0.6667, 0.1274], ["C", 0.3333, 0.0, 0.1274], ["C", 0.1667, 0.1667, 0.1274], ["C", 0.3333, 0.5, 0.1274], ["C", 0.5, 0.8333, 0.1274], ["C", 0.5, 0.3333, 0.1274], ["C", 0.6667, 0.6667, 0.1274], ["C", 0.8333, 0.0, 0.1274], ["C", 0.6667, 0.1667, 0.1274], ["C", 0.8333, 0.5, 0.1274], ["C", 0.0, 0.8333, 0.1274], ["C", 0.0, 0.3333, 0.1274], ["Si", 0.1667, 0.6667, 0.1698], ["Si", 0.3333, 0.0, 0.1698], ["Si", 0.1667, 0.1667, 0.1698], ["Si", 0.3333, 0.5, 0.1698], ["Si", 0.5, 0.8333, 0.1698], ["Si", 0.5, 0.3333, 0.1698], ["Si", 0.6667, 0.6667, 0.1698], ["Si", 0.8333, 0.0, 0.1698], ["Si", 0.6667, 0.1667, 0.1698], ["Si", 0.8333, 0.5, 0.1698], ["Si", 0.0, 0.8333, 0.1698], ["Si", 0.0, 0.3333, 0.1698], ["C", 1.0, 0.5, 0.1838], ["C", 0.1667, 0.8333, 0.1838], ["C", 0.0, 0.0, 0.1838], ["C", 0.1667, 0.3333, 0.1838], ["C", 0.3333, 0.6667, 0.1838], ["C", 0.3333, 0.1667, 0.1838], ["C", 0.5, 0.5, 0.1838], ["C", 0.6667, 0.8333, 0.1838], ["C", 0.5, 1.0, 0.1838], ["C", 0.6667, 0.3333, 0.1838], ["C", 0.8333, 0.6667, 0.1838], ["C", 0.8333, 0.1667, 0.1838], ["Si", 1.0, 0.5, 0.2264], ["Si", 0.1667, 0.8333, 0.2264], ["Si", 0.0, 0.0, 0.2264], ["Si", 0.1667, 0.3333, 0.2264], ["Si", 0.3333, 0.6667, 0.2264], ["Si", 0.3333, 0.1667, 0.2264], ["Si", 0.5, 0.5, 0.2264], ["Si", 0.6667, 0.8333, 0.2264], ["Si", 0.5, 1.0, 0.2264], ["Si", 0.6667, 0.3333, 0.2264], ["Si", 0.8333, 0.6667, 0.2264], ["Si", 0.8333, 0.1667, 0.2264], ["C", 0.1667, 0.6667, 0.2405], ["C", 0.3333, 0.0, 0.2405], ["C", 0.1667, 0.1667, 0.2405], ["C", 0.3333, 0.5, 0.2405], ["C", 0.5, 0.8333, 0.2405], ["C", 0.5, 0.3333, 0.2405], ["C", 0.6667, 0.6667, 0.2405], ["C", 0.8333, 0.0, 0.2405], ["C", 0.6667, 0.1667, 0.2405], ["C", 0.8333, 0.5, 0.2405], ["C", 0.0, 0.8333, 0.2405], ["C", 0.0, 0.3333, 0.2405], ["H", 0.1667, 0.6667, 0.2646], ["H", 0.3333, 0.0, 0.2646], ["H", 0.1667, 0.1667, 0.2646], ["H", 0.3333, 0.5, 0.2646], ["H", 0.5, 0.8333, 0.2646], ["H", 0.5, 0.3333, 0.2646], ["H", 0.6667, 0.6667, 0.2646], ["H", 0.8333, 0.0, 0.2646], ["H", 0.6667, 0.1667, 0.2646], ["H", 0.8333, 0.5, 0.2646], ["H", 0.0, 0.8333, 0.2646], ["H", 0.0, 0.3333, 0.2646], ["Zr", 0.8518, 0.5207, 0.8568], ["B", 0.478, 0.7793, 0.9484], ["O", 0.8353, 0.6899, 0.8361], ["N", 0.3012, 0.0633, 0.7186], ["N", 0.369, 0.2242, 0.6579], ["O", 0.7442, 0.9458, 0.7593], ["Zr", 0.6076, 0.8742, 0.7933], ["O", 0.6193, 0.8298, 0.9604], ["N", 0.6246, 0.6684, 0.7902], ["O", 0.4725, 0.4479, 0.83], ["O", 0.4142, 0.1493, 0.8284], ["N", 0.9666, 0.3307, 0.8479], ["Zr", 0.6264, 0.6423, 0.84], ["B", 0.5146, 0.851, 0.8557], ["Zr", 0.863, 0.0275, 0.9217], ["N", 0.5993, 0.5145, 0.7523], ["O", 0.9072, 0.0832, 0.8327], ["O", 0.5098, 0.385, 0.9119], ["B", 0.1066, 0.7781, 0.6838], ["B", 0.7131, 0.6324, 0.7701], ["O", 0.7897, 0.8419, 0.8994], ["B", 0.2373, 0.1441, 0.7288], ["N", 0.6822, 0.3481, 0.6552], ["Zr", 0.1528, 0.9499, 0.9333], ["O", 0.4744, 0.9921, 0.7113], ["O", 0.8584, 0.6911, 0.7691], ["B", 0.8399, 0.7465, 0.9002], ["Zr", 0.3324, 0.0621, 0.867], ["B", 0.7005, 0.3841, 0.6828], ["N", 0.4049, 0.8617, 0.8682], ["Zr", 0.0232, 0.689, 0.7401], ["O", 0.5151, 0.1593, 0.8898], ["B", 0.3846, 0.8542, 0.9012], ["O", 0.4818, 0.1056, 0.7592], ["O", 0.7399, 0.3699, 0.8271], ["O", 0.2677, 0.2177, 0.7557], ["O", 0.056, 0.5925, 0.877], ["O", 0.9928, 0.4951, 0.7536], ["O", 0.989, 0.483, 0.9651], ["Zr", 0.9507, 0.3968, 0.8029], ["O", 0.9893, 0.9925, 0.9596], ["N", 0.179, 0.8537, 0.6567], ["N", 0.4831, 0.4335, 0.7019], ["N", 0.8778, 0.3701, 0.918], ["B", 0.5849, 0.5111, 0.8987], ["O", 0.1353, 0.1662, 0.7126], ["N", 0.7816, 0.06, 0.7091], ["O", 0.3563, 0.6911, 0.9645], ["N", 0.1856, 0.5386, 0.8044], ["O", 0.0115, 0.5088, 0.6519], ["B", 0.9442, 0.19, 0.8545], ["B", 0.8207, 0.0555, 0.7398], ["O", 0.306, 0.1434, 0.9621], ["B", 0.0028, 0.1098, 0.8092], ["O", 0.5115, 0.5788, 0.8849], ["N", 0.3538, 0.4972, 0.7748], ["B", 0.8617, 0.3449, 0.952], ["Zr", 0.9004, 0.5859, 0.9342], ["Zr", 0.1632, 0.3228, 0.7464], ["O", 0.138, 0.8106, 0.7724], ["O", 0.3336, 0.6658, 0.6533], ["Zr", 0.1655, 0.536, 0.6806], ["Zr", 0.3579, 0.0372, 0.6748], ["O", 0.8441, 0.1673, 0.6512], ["B", 0.4191, 0.0527, 0.7323], ["O", 0.488, 0.4903, 0.6512], ["Zr", 0.6238, 0.1741, 0.9267], ["N", 0.2628, 0.447, 0.909], ["B", 0.5936, 0.4482, 0.7227], ["B", 0.9365, 0.8324, 0.6675], ["O", 0.473, 0.4802, 0.9636], ["B", 0.1346, 0.1671, 0.8802], ["Zr", 0.5703, 0.1952, 0.7994], ["O", 0.5115, 0.9948, 0.6541], ["O", 0.1738, 0.8652, 0.8401], ["Zr", 0.2671, 0.3975, 0.8249], ["N", 0.7192, 0.3471, 0.96], ["O", 0.8498, 0.7047, 0.6525], ["O", 0.202, 0.212, 0.8525], ["O", 0.019, 0.9987, 0.7996], ["N", 0.7433, 0.5859, 0.8932], ["N", 0.9797, 0.976, 0.657], ["N", 0.9793, 0.7829, 0.911], ["B", 0.437, 0.5463, 0.7071], ["O", 0.7721, 0.2857, 0.774], ["O", 0.6608, 0.8462, 0.6526], ["Zr", 0.9792, 0.1547, 0.6797], ["O", 0.3991, 0.75, 0.7838], ["O", 0.5134, 0.032, 0.9619], ["O", 0.6096, 0.0459, 0.8107], ["O", 0.0799, 0.2524, 0.7975], ["O", 0.9333, 0.1866, 0.7515], ["O", 0.8184, 0.6535, 0.9649], ["Zr", 0.8355, 0.3104, 0.7309], ["Zr", 0.2054, 0.6773, 0.8422], ["N", 0.1989, 0.1186, 0.9022], ["N", 0.6037, 0.8229, 0.8406], ["O", 0.0139, 0.3501, 0.7059], ["O", 0.1476, 0.3361, 0.6544], ["O", 0.996, 0.5969, 0.8201], ["N", 0.1451, 0.6973, 0.7034], ["O", 0.7087, 0.0566, 0.9113], ["O", 0.8516, 0.2033, 0.9622], ["O", 0.5198, 0.6937, 0.7065], ["O", 0.2891, 0.4864, 0.7131], ["B", 0.4457, 0.3736, 0.6699], ["O", 0.1326, 0.7998, 0.9644], ["Zr", 0.3216, 0.327, 0.9364], ["Zr", 0.0621, 0.4063, 0.892], ["B", 0.3565, 0.5257, 0.8853], ["N", 0.7065, 0.4079, 0.7137], ["O", 0.4573, 0.8067, 0.9189], ["Zr", 0.5856, 0.8935, 0.6882], ["Zr", 0.0227, 0.8172, 0.8075], ["B", 0.5064, 0.549, 0.7714], ["N", 0.2923, 0.5494, 0.8588], ["B", 0.3131, 0.6019, 0.786], ["N", 0.9954, 0.1688, 0.885], ["O", 0.1648, 0.3186, 0.9642], ["O", 0.9922, 0.8026, 0.6949], ["O", 0.2969, 0.9072, 0.91]]}, "structure_after_r2scan": {"lattice_angstrom": [[9.228, 5.328, 0.0], [-9.228, 5.328, 0.0], [0.0, 0.0, 44.491]], "sites_fractional": [["Si", 0.0028, 0.5025, 0.6154], ["Si", 0.1687, 0.835, 0.6176], ["Si", 0.9974, 0.9952, 0.6171], ["Si", 0.1642, 0.3346, 0.6165], ["Si", 0.3356, 0.6682, 0.6162], ["Si", 0.3421, 0.1824, 0.6182], ["Si", 0.4994, 0.5003, 0.6146], ["Si", 0.6681, 0.8361, 0.6156], ["Si", 0.507, 0.0004, 0.6161], ["Si", 0.6723, 0.3376, 0.6167], ["Si", 0.8361, 0.6724, 0.6154], ["Si", 0.8365, 0.1679, 0.6148], ["C", 0.17, 0.6704, 0.6021], ["C", 0.3381, 0.0067, 0.605], ["C", 0.1672, 0.1676, 0.604], ["C", 0.3322, 0.5002, 0.6019], ["C", 0.501, 0.8338, 0.6016], ["C", 0.5058, 0.3378, 0.6013], ["C", 0.667, 0.6684, 0.6022], ["C", 0.8351, 0.0002, 0.6013], ["C", 0.6693, 0.1688, 0.6023], ["C", 0.8363, 0.5045, 0.6024], ["C", 0.0039, 0.8351, 0.6015], ["C", 0.0009, 0.3356, 0.6011], ["Si", 0.1671, 0.6675, 0.5597], ["Si", 0.334, 0.0016, 0.5605], ["Si", 0.1666, 0.1665, 0.5603], ["Si", 0.3324, 0.4998, 0.5594], ["Si", 0.5, 0.8332, 0.5593], ["Si", 0.501, 0.3336, 0.5593], ["Si", 0.6667, 0.6669, 0.5595], ["Si", 0.8338, 0.9998, 0.5593], ["Si", 0.6669, 0.167, 0.5596], ["Si", 0.8338, 0.5008, 0.5596], ["Si", 0.001, 0.8337, 0.5594], ["Si", 0.0004, 0.3337, 0.5592], ["C", 0.1667, 0.5, 0.5453], ["C", 0.3333, 0.8333, 0.5453], ["C", 0.1667, 1.0, 0.5453], ["C", 0.3333, 0.3333, 0.5453], ["C", 0.5, 0.6667, 0.5453], ["C", 0.5, 0.1667, 0.5453], ["C", 0.6667, 0.5, 0.5453], ["C", 0.8333, 0.8333, 0.5453], ["C", 0.6667, 1.0, 0.5453], ["C", 0.8333, 0.3333, 0.5453], ["C", 0.0, 0.6667, 0.5453], ["C", 0.0, 0.1667, 0.5453], ["Si", 0.1667, 0.5, 0.5028], ["Si", 0.3333, 0.8333, 0.5028], ["Si", 0.1667, 1.0, 0.5028], ["Si", 0.3333, 0.3333, 0.5028], ["Si", 0.5, 0.6667, 0.5028], ["Si", 0.5, 0.1667, 0.5028], ["Si", 0.6667, 0.5, 0.5028], ["Si", 0.8333, 0.8333, 0.5028], ["Si", 0.6667, 1.0, 0.5028], ["Si", 0.8333, 0.3333, 0.5028], ["Si", 0.0, 0.6667, 0.5028], ["Si", 0.0, 0.1667, 0.5028], ["C", 0.1667, 0.6667, 0.4886], ["C", 0.3333, 0.0, 0.4886], ["C", 0.1667, 0.1667, 0.4886], ["C", 0.3333, 0.5, 0.4886], ["C", 0.5, 0.8333, 0.4886], ["C", 0.5, 0.3333, 0.4886], ["C", 0.6667, 0.6667, 0.4886], ["C", 0.8333, 0.0, 0.4886], ["C", 0.6667, 0.1667, 0.4886], ["C", 0.8333, 0.5, 0.4886], ["C", 0.0, 0.8333, 0.4886], ["C", 0.0, 0.3333, 0.4886], ["Si", 0.1667, 0.6667, 0.4462], ["Si", 0.3333, 0.0, 0.4462], ["Si", 0.1667, 0.1667, 0.4462], ["Si", 0.3333, 0.5, 0.4462], ["Si", 0.5, 0.8333, 0.4462], ["Si", 0.5, 0.3333, 0.4462], ["Si", 0.6667, 0.6667, 0.4462], ["Si", 0.8333, 0.0, 0.4462], ["Si", 0.6667, 0.1667, 0.4462], ["Si", 0.8333, 0.5, 0.4462], ["Si", 0.0, 0.8333, 0.4462], ["Si", 0.0, 0.3333, 0.4462], ["C", 1.0, 0.5, 0.4321], ["C", 0.1667, 0.8333, 0.4321], ["C", 0.0, 0.0, 0.4321], ["C", 0.1667, 0.3333, 0.4321], ["C", 0.3333, 0.6667, 0.4321], ["C", 0.3333, 0.1667, 0.4321], ["C", 0.5, 0.5, 0.4321], ["C", 0.6667, 0.8333, 0.4321], ["C", 0.5, 1.0, 0.4321], ["C", 0.6667, 0.3333, 0.4321], ["C", 0.8333, 0.6667, 0.4321], ["C", 0.8333, 0.1667, 0.4321], ["Si", 1.0, 0.5, 0.3896], ["Si", 0.1667, 0.8333, 0.3896], ["Si", 0.0, 0.0, 0.3896], ["Si", 0.1667, 0.3333, 0.3896], ["Si", 0.3333, 0.6667, 0.3896], ["Si", 0.3333, 0.1667, 0.3896], ["Si", 0.5, 0.5, 0.3896], ["Si", 0.6667, 0.8333, 0.3896], ["Si", 0.5, 1.0, 0.3896], ["Si", 0.6667, 0.3333, 0.3896], ["Si", 0.8333, 0.6667, 0.3896], ["Si", 0.8333, 0.1667, 0.3896], ["C", 0.1667, 0.6667, 0.3754], ["C", 0.3333, 0.0, 0.3754], ["C", 0.1667, 0.1667, 0.3754], ["C", 0.3333, 0.5, 0.3754], ["C", 0.5, 0.8333, 0.3754], ["C", 0.5, 0.3333, 0.3754], ["C", 0.6667, 0.6667, 0.3754], ["C", 0.8333, 0.0, 0.3754], ["C", 0.6667, 0.1667, 0.3754], ["C", 0.8333, 0.5, 0.3754], ["C", 0.0, 0.8333, 0.3754], ["C", 0.0, 0.3333, 0.3754], ["H", 0.1667, 0.6667, 0.3514], ["H", 0.3333, 0.0, 0.3514], ["H", 0.1667, 0.1667, 0.3514], ["H", 0.3333, 0.5, 0.3514], ["H", 0.5, 0.8333, 0.3514], ["H", 0.5, 0.3333, 0.3514], ["H", 0.6667, 0.6667, 0.3514], ["H", 0.8333, 0.0, 0.3514], ["H", 0.6667, 0.1667, 0.3514], ["H", 0.8333, 0.5, 0.3514], ["H", 0.0, 0.8333, 0.3514], ["H", 0.0, 0.3333, 0.3514], ["Si", 0.9993, 0.4976, 0.0026], ["Si", 0.1594, 0.8239, 0.001], ["Si", 0.9953, 0.9958, 0.9969], ["Si", 0.1645, 0.3293, 0.0001], ["Si", 0.3344, 0.6667, 0.0011], ["Si", 0.326, 0.1569, 0.9994], ["Si", 0.4941, 0.4936, 0.9994], ["Si", 0.6547, 0.8278, 0.9984], ["Si", 0.5013, 0.0036, 0.9991], ["Si", 0.6727, 0.3339, 0.9978], ["Si", 0.8274, 0.6626, 0.0014], ["Si", 0.8338, 0.1702, 0.0001], ["C", 0.1663, 0.6627, 0.0147], ["C", 0.3297, 0.994, 0.0133], ["C", 0.1616, 0.1605, 0.0136], ["C", 0.3309, 0.498, 0.0142], ["C", 0.498, 0.8354, 0.0145], ["C", 0.4986, 0.3272, 0.0121], ["C", 0.6604, 0.6643, 0.0132], ["C", 0.8283, 0.9966, 0.0107], ["C", 0.6669, 0.167, 0.0142], ["C", 0.8327, 0.4994, 0.0152], ["C", 0.9955, 0.8319, 0.0138], ["C", 0.0, 0.3313, 0.015], ["Si", 0.1668, 0.6658, 0.057], ["Si", 0.3329, 0.9991, 0.0562], ["Si", 0.1654, 0.1649, 0.0561], ["Si", 0.3328, 0.4995, 0.0565], ["Si", 0.5001, 0.8342, 0.0566], ["Si", 0.5, 0.3318, 0.0556], ["Si", 0.665, 0.6664, 0.0562], ["Si", 0.8323, 0.9991, 0.0555], ["Si", 0.6666, 0.167, 0.0564], ["Si", 0.8326, 0.4993, 0.057], ["Si", 0.9994, 0.8339, 0.0563], ["Si", 0.0002, 0.3329, 0.057], ["C", 0.1667, 0.5, 0.0706], ["C", 0.3333, 0.8333, 0.0706], ["C", 0.1667, 1.0, 0.0706], ["C", 0.3333, 0.3333, 0.0706], ["C", 0.5, 0.6667, 0.0706], ["C", 0.5, 0.1667, 0.0706], ["C", 0.6667, 0.5, 0.0706], ["C", 0.8333, 0.8333, 0.0706], ["C", 0.6667, 1.0, 0.0706], ["C", 0.8333, 0.3333, 0.0706], ["C", 0.0, 0.6667, 0.0706], ["C", 0.0, 0.1667, 0.0706], ["Si", 0.1667, 0.5, 0.1132], ["Si", 0.3333, 0.8333, 0.1132], ["Si", 0.1667, 1.0, 0.1132], ["Si", 0.3333, 0.3333, 0.1132], ["Si", 0.5, 0.6667, 0.1132], ["Si", 0.5, 0.1667, 0.1132], ["Si", 0.6667, 0.5, 0.1132], ["Si", 0.8333, 0.8333, 0.1132], ["Si", 0.6667, 1.0, 0.1132], ["Si", 0.8333, 0.3333, 0.1132], ["Si", 0.0, 0.6667, 0.1132], ["Si", 0.0, 0.1667, 0.1132], ["C", 0.1667, 0.6667, 0.1274], ["C", 0.3333, 0.0, 0.1274], ["C", 0.1667, 0.1667, 0.1274], ["C", 0.3333, 0.5, 0.1274], ["C", 0.5, 0.8333, 0.1274], ["C", 0.5, 0.3333, 0.1274], ["C", 0.6667, 0.6667, 0.1274], ["C", 0.8333, 0.0, 0.1274], ["C", 0.6667, 0.1667, 0.1274], ["C", 0.8333, 0.5, 0.1274], ["C", 0.0, 0.8333, 0.1274], ["C", 0.0, 0.3333, 0.1274], ["Si", 0.1667, 0.6667, 0.1698], ["Si", 0.3333, 0.0, 0.1698], ["Si", 0.1667, 0.1667, 0.1698], ["Si", 0.3333, 0.5, 0.1698], ["Si", 0.5, 0.8333, 0.1698], ["Si", 0.5, 0.3333, 0.1698], ["Si", 0.6667, 0.6667, 0.1698], ["Si", 0.8333, 0.0, 0.1698], ["Si", 0.6667, 0.1667, 0.1698], ["Si", 0.8333, 0.5, 0.1698], ["Si", 0.0, 0.8333, 0.1698], ["Si", 0.0, 0.3333, 0.1698], ["C", 1.0, 0.5, 0.1838], ["C", 0.1667, 0.8333, 0.1838], ["C", 0.0, 0.0, 0.1838], ["C", 0.1667, 0.3333, 0.1838], ["C", 0.3333, 0.6667, 0.1838], ["C", 0.3333, 0.1667, 0.1838], ["C", 0.5, 0.5, 0.1838], ["C", 0.6667, 0.8333, 0.1838], ["C", 0.5, 1.0, 0.1838], ["C", 0.6667, 0.3333, 0.1838], ["C", 0.8333, 0.6667, 0.1838], ["C", 0.8333, 0.1667, 0.1838], ["Si", 1.0, 0.5, 0.2264], ["Si", 0.1667, 0.8333, 0.2264], ["Si", 0.0, 0.0, 0.2264], ["Si", 0.1667, 0.3333, 0.2264], ["Si", 0.3333, 0.6667, 0.2264], ["Si", 0.3333, 0.1667, 0.2264], ["Si", 0.5, 0.5, 0.2264], ["Si", 0.6667, 0.8333, 0.2264], ["Si", 0.5, 1.0, 0.2264], ["Si", 0.6667, 0.3333, 0.2264], ["Si", 0.8333, 0.6667, 0.2264], ["Si", 0.8333, 0.1667, 0.2264], ["C", 0.1667, 0.6667, 0.2405], ["C", 0.3333, 0.0, 0.2405], ["C", 0.1667, 0.1667, 0.2405], ["C", 0.3333, 0.5, 0.2405], ["C", 0.5, 0.8333, 0.2405], ["C", 0.5, 0.3333, 0.2405], ["C", 0.6667, 0.6667, 0.2405], ["C", 0.8333, 0.0, 0.2405], ["C", 0.6667, 0.1667, 0.2405], ["C", 0.8333, 0.5, 0.2405], ["C", 0.0, 0.8333, 0.2405], ["C", 0.0, 0.3333, 0.2405], ["H", 0.1667, 0.6667, 0.2646], ["H", 0.3333, 0.0, 0.2646], ["H", 0.1667, 0.1667, 0.2646], ["H", 0.3333, 0.5, 0.2646], ["H", 0.5, 0.8333, 0.2646], ["H", 0.5, 0.3333, 0.2646], ["H", 0.6667, 0.6667, 0.2646], ["H", 0.8333, 0.0, 0.2646], ["H", 0.6667, 0.1667, 0.2646], ["H", 0.8333, 0.5, 0.2646], ["H", 0.0, 0.8333, 0.2646], ["H", 0.0, 0.3333, 0.2646], ["Zr", 0.8565, 0.5015, 0.8556], ["B", 0.4788, 0.7732, 0.9486], ["O", 0.847, 0.6789, 0.8358], ["N", 0.3019, 0.0516, 0.7182], ["N", 0.3736, 0.2181, 0.6577], ["O", 0.7548, 0.9262, 0.7569], ["Zr", 0.6142, 0.8581, 0.7907], ["O", 0.6172, 0.8174, 0.9607], ["N", 0.636, 0.6566, 0.7903], ["O", 0.4903, 0.4492, 0.8318], ["O", 0.4312, 0.1393, 0.8293], ["N", 0.965, 0.3197, 0.8484], ["Zr", 0.6436, 0.6443, 0.8429], ["B", 0.521, 0.8435, 0.8546], ["Zr", 0.8745, 0.9908, 0.9168], ["N", 0.6089, 0.5028, 0.7525], ["O", 0.915, 0.0767, 0.8315], ["O", 0.507, 0.3696, 0.9109], ["B", 0.1027, 0.7702, 0.6837], ["B", 0.7238, 0.6207, 0.7703], ["O", 0.7849, 0.8184, 0.8879], ["B", 0.2388, 0.1334, 0.7283], ["N", 0.6812, 0.3431, 0.6548], ["Zr", 0.1571, 0.9388, 0.9326], ["O", 0.4743, 0.9805, 0.7107], ["O", 0.8691, 0.6784, 0.7691], ["B", 0.8376, 0.7284, 0.896], ["Zr", 0.3419, 0.0504, 0.8672], ["B", 0.7064, 0.3781, 0.6824], ["N", 0.4114, 0.8516, 0.8678], ["Zr", 0.0313, 0.6689, 0.7419], ["O", 0.5198, 0.1354, 0.8923], ["B", 0.3866, 0.8429, 0.9005], ["O", 0.4902, 0.1041, 0.7574], ["O", 0.7478, 0.3554, 0.8251], ["O", 0.2714, 0.2079, 0.755], ["O", 0.0601, 0.5793, 0.8768], ["O", 0.0089, 0.4777, 0.7538], ["O", 0.9885, 0.484, 0.9649], ["Zr", 0.9601, 0.3831, 0.802], ["O", 0.9892, 0.9866, 0.9587], ["N", 0.1781, 0.8459, 0.6565], ["N", 0.4949, 0.429, 0.7016], ["N", 0.8788, 0.362, 0.9183], ["B", 0.5846, 0.4952, 0.8977], ["O", 0.1383, 0.1575, 0.7121], ["N", 0.7847, 0.058, 0.7093], ["O", 0.3544, 0.6875, 0.9642], ["N", 0.1981, 0.5308, 0.8043], ["O", 0.0157, 0.5043, 0.6518], ["B", 0.9494, 0.1815, 0.8538], ["B", 0.8282, 0.0437, 0.7393], ["O", 0.3038, 0.135, 0.962], ["B", 0.0138, 0.1024, 0.8088], ["O", 0.5153, 0.5707, 0.8858], ["N", 0.3639, 0.4838, 0.7754], ["B", 0.8639, 0.3421, 0.9525], ["Zr", 0.8869, 0.5713, 0.9345], ["Zr", 0.17, 0.316, 0.7459], ["O", 0.1489, 0.7959, 0.7735], ["O", 0.3354, 0.6631, 0.6532], ["Zr", 0.1688, 0.5299, 0.6804], ["Zr", 0.3568, 0.0284, 0.6743], ["O", 0.847, 0.1629, 0.6511], ["B", 0.4216, 0.044, 0.7316], ["O", 0.4845, 0.4837, 0.6512], ["Zr", 0.6388, 0.1574, 0.928], ["N", 0.2636, 0.4311, 0.9082], ["B", 0.6025, 0.4389, 0.7227], ["B", 0.9381, 0.828, 0.6673], ["O", 0.4769, 0.4775, 0.9632], ["B", 0.1426, 0.1574, 0.8789], ["Zr", 0.5797, 0.1844, 0.798], ["O", 0.513, 0.9908, 0.6537], ["O", 0.1813, 0.8558, 0.8405], ["Zr", 0.2838, 0.3916, 0.8249], ["N", 0.7181, 0.3428, 0.9594], ["O", 0.8494, 0.7009, 0.6521], ["O", 0.2145, 0.2041, 0.8516], ["O", 0.0295, 0.9906, 0.7994], ["N", 0.7429, 0.5663, 0.8912], ["N", 0.9814, 0.9717, 0.6565], ["N", 0.9683, 0.7771, 0.9119], ["B", 0.4464, 0.5402, 0.7068], ["O", 0.7817, 0.2766, 0.773], ["O", 0.6632, 0.8429, 0.6523], ["Zr", 0.9836, 0.1503, 0.679], ["O", 0.4081, 0.736, 0.7803], ["O", 0.5156, 0.0221, 0.9623], ["O", 0.6174, 0.032, 0.807], ["O", 0.0906, 0.2456, 0.7976], ["O", 0.9406, 0.1725, 0.7515], ["O", 0.8171, 0.65, 0.965], ["Zr", 0.8367, 0.2901, 0.7299], ["Zr", 0.212, 0.6646, 0.8423], ["N", 0.2003, 0.1034, 0.9011], ["N", 0.6048, 0.8134, 0.8383], ["O", 0.0213, 0.342, 0.7059], ["O", 0.1493, 0.3311, 0.6539], ["O", 0.0039, 0.5824, 0.8199], ["N", 0.142, 0.6879, 0.7028], ["O", 0.7326, 0.0429, 0.9129], ["O", 0.8503, 0.2045, 0.9632], ["O", 0.5278, 0.688, 0.7059], ["O", 0.2985, 0.4801, 0.7128], ["B", 0.4521, 0.3681, 0.6697], ["O", 0.1369, 0.7988, 0.9648], ["Zr", 0.326, 0.3212, 0.9374], ["Zr", 0.0611, 0.3921, 0.8929], ["B", 0.3597, 0.5144, 0.8854], ["N", 0.7152, 0.3975, 0.7135], ["O", 0.4641, 0.8039, 0.9189], ["Zr", 0.5871, 0.8866, 0.6879], ["Zr", 0.0327, 0.8081, 0.8076], ["B", 0.5169, 0.5369, 0.7719], ["N", 0.2981, 0.5381, 0.8587], ["B", 0.3219, 0.5897, 0.7851], ["N", 0.0033, 0.157, 0.8835], ["O", 0.1681, 0.3186, 0.9639], ["O", 0.9917, 0.7969, 0.6945], ["O", 0.2884, 0.8841, 0.9084]]}, "definitions": "The barrier for holes is the channel's valence edge less the insulator's, and that for electrons is the insulator's conduction edge less the channel's. By our own rule, the glass's valence edge passes over one filled level for every 20 anions, which in oxides usually puts it 0.2 to 0.7 eV under the highest, and with nitrogen can put it further. Its conduction edge passes over up to as many empty levels that are spread over fewer than ten atoms.", "run_times": ["r²SCAN and HSE06 on the channel's crystal (8 atoms): 8 s on 16 vCPUs (Intel Xeon).", "melt, quench and vibrations of the glass with PET-MAD, 6 runs (116 atoms): 2,058 to 3,428 s each on 4 vCPUs (AMD EPYC).", "r²SCAN relaxation of the glass in the DFT code, 6 runs (116 atoms): 168 to 558 s each on 16 vCPUs (AMD EPYC, Intel Xeon).", "levels of the glass in the DFT code, once with HSE06 and twice with dielectric-dependent PBE0, 6 runs (116 atoms): 211 to 579 s each on 16 vCPUs (AMD EPYC, Intel Xeon).", "melt and quench of the insulator on the channel with PET-MAD, 10 runs (289 atoms): 886 to 1,670 s each on 16 vCPUs (AMD EPYC, Intel Xeon).", "r²SCAN relaxation of the stack in the DFT code, 10 runs (385 atoms): 208 to 680 s each on 16 vCPUs (AMD EPYC, Intel Xeon)."]}